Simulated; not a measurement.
{"formula": "CaVO3", "space_group": "Pnma", "property": "effective masses", "method": {"name": "r²SCAN+U without spin–orbit coupling or phonons, as the bare bands' conductivity masses, averaged over each edge's carriers at 300 K", "program": "The DFT code and BoltzTraP2 26.3.1"}, "notes": ["A carrier's mass is the harmonic mean over directions.", "The distance to the next band is the least at one k-point, among the states within 0.1 eV of the edge.", "The moments are held in their order, which a real crystal may have lost at 300 K. Another order, even of nearly the same energy, can halve or double a heavy mass.", "These masses can depend strongly on the U, and with the same U two codes differed by a quarter in one of our tests. Real carriers in such a crystal may hop as small polarons, which are left out.", "Coordinates of k are in the reciprocal axes of the conventional cell.", "The remaining notes are on the crystal's structure and ground state.", "r²SCAN+U can choose the wrong magnetic order, or give one to a crystal that really has none.", "A U can give moments to a compound with one d electron that really has none, as it does the metal SrVO₃, and VO₂, whose ions really pair."], "caution": "Some of these results are doubtful; see the notes after them.", "structure": {"cell": {"a": 5.304, "b": 7.666, "c": 5.296}, "sites": [["Ca", "4c", 0.036, 0.25, 0.4959], ["V", "4a", 0, 0, 0], ["O", "4c", 0.4849, 0.25, 0.5682], ["O", "8d", 0.2188, 0.5347, 0.7016]], "relaxed_in": "r²SCAN+U (U = 1 eV on V)", "starting_structure": "a calculated one from the Materials Project"}, "values": {"electron_mass_mₑ": 1.0, "electron_masses_by_direction_mₑ": {"along a": 0.65, "along c": 0.86, "along b": 5.5}, "electron_density_of_states_mass_mₑ": 1.3, "effective_density_of_conduction_states_at_300_K_per_cm3": 3.7e+19, "conduction_bottom_at": "Γ", "distance_to_the_next_conduction_band_of_its_spin_eV": 0.61, "hole_mass_mₑ": 4.9, "hole_masses_by_direction_mₑ": {"along c": 4.7, "along b": 4.8, "along a": 5.0}, "hole_density_of_states_mass_mₑ": 22, "effective_density_of_valence_states_at_300_K_per_cm3": 2.7e+21, "valence_top_at": "near k = (0.33, 0.47, 0.24)", "distance_to_the_next_valence_band_of_its_spin_eV": 0.0}, "ground_state": {"method": "r²SCAN+U", "program": "dft", "energy_above_hull_meV_per_atom": 0, "magnetic_order": "antiferromagnetic"}, "notes_on_the_results": {"notes": ["HSE06 puts the valence top at zone-boundary point k = (0, 0, 0.5), so the holes' masses may differ from these.", "The gap of these bands, 0.35 eV, is well under HSE06's, 1.72, but HSE06 can overstate the gaps of such compounds, so either may be the nearer.", "The real crystal may be a metal, without these band edges."], "on_the_method": {"known_error": "We have no test on magnets or on bands as narrow as its holes', whose masses depend strongly on the functional and the U, and whose real carriers often hop as small polarons."}}, "run_times": {"this_property": ["r²SCAN+U single point with band energies, 7 runs (20 atoms, 200 k-points, spin-polarised): from 34 s (bands at 1 k-point) to 71 s (bands at 258 k-points) on 16 vCPUs, summing to 5.9 min.", "BoltzTraP2, band interpolation and Boltzmann transport (20 atoms, 6 bands, 637 irreducible k-points): 30 s on 4 vCPUs (AMD EPYC).", "Together these used 97 vCPU-minutes."]}}